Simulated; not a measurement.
{"formula": "Li2CeN2", "space_group": "P-3m1", "property": "lattice thermal conductivity", "of": {"temperature_K": 600}, "method": {"name": "the phonons' Boltzmann equation with three-phonon, four-phonon and isotope scattering, and wave-like tunnelling between branches, on forces from r²SCAN", "program": "The DFT code, phono3py 4.13 and FourPhonon 1.3, with our own scripts for the force constants", "known_error": "In our tests near 300 K, some in PBEsol, crystals that were too anharmonic for this method or had imaginary modes came out at 0.3 to 4 times the measured value."}, "notes": ["The crystal is taken as perfectly ordered, and any mixing of its elements on one kind of site, as in a solid solution, would usually lower the conductivity, and greatly if their masses differ widely.", "Wavevectors q are in the reciprocal axes of the conventional cell.", "The remaining notes are on the crystal's structure and ground state.", "The gap in r²SCAN is typically 20 to 30% too narrow, by our tests."], "caution": "Some of these results are doubtful; see the notes after them.", "structure": {"cell": {"a": 3.575, "c": 5.44}, "sites": [["Li", "2d", "1/3", "2/3", 0.396], ["Ce", "1a", 0, 0, 0], ["N", "2d", "1/3", "2/3", 0.7726]], "relaxed_in": "r²SCAN", "starting_structure": "a calculated one from the Materials Project"}, "values": {"conductivity_W_per_m_K": null}, "ground_state": {"method": "r²SCAN", "program": "dft", "energy_above_hull_meV_per_atom": 0, "magnetic_order": "none"}, "notes_on_the_results": {"notes": ["The conductivity isn't settled, since at 600 K the calculated widths of its phonons are on average 11.3% of their frequencies, and we trust this perturbation theory only up to 8%. The fitted force constants give no imaginary phonon.", "The solution itself came to 3.58 W/(m K), as a mean over directions. That and the figures below may be far off, and count as no values. In our tests, crystals that were too anharmonic mostly came out at 0.4 to 0.9 times their measured conductivities, but CuI at 4 times. The force constants were fitted to the forces in 114 randomly displaced supercells, with Born charges found by perturbation theory with r²SCAN.", "By direction, the solution came to 3.98 W/(m K) in the plane of a and b, and 2.77 along c.", "The heat capacity is 3.23 MJ/(m³ K). In displacements as large as classical thermal motion's, the cubic forces are 20% of the harmonic ones. The strongest bonds set that figure, which says little of a loosely held atom. Over all the modes, most of which carry little heat, the phonons' widths are on average 11.3% of their frequencies. Four-phonon collisions make 15% of the scattering of those that carry the heat.", "Half of the heat is carried by phonons below 84 cm⁻¹, and nine tenths below 174, in a spectrum that reaches 644. Half is carried by free paths of over 12 nm, in modes that hold 0.95% of the heat capacity. Half is carried by phonons that are faster than 3.6 km/s, and half by those that live longer than 3.4 ps. These medians follow whichever modes still carry the heat, so more scattering can raise them.", "By frequency, in steps of 50 cm⁻¹ from zero, the shares of the heat are 24, 39, 22, 7, 1, 1 and 1%, with 4% above 350. By branch, counted from the lowest at each wavevector, the first 6 carry 18, 39, 36, 0, 1 and 0%, and the other 9 together 6%.", "These are the 8 modes with the largest shares of the heat on this mesh of 2,475 wavevectors, each with its number of equivalent wavevectors, its frequency, speed and lifetime, and their joint share: branch 3 at q = (1/15, 0, 0), ×6, 49 cm⁻¹, 6.9 km/s, 9.9 ps, 5.0%; branch 2 at q = (1/15, 0, 0), ×6, 28 cm⁻¹, 4.1 km/s, 16 ps, 2.9%; branch 2 at q = (1/15, 0, 1/11), ×6, 40 cm⁻¹, 4.2 km/s, 17 ps, 2.6%; branch 3 at q = (0, 1/15, 1/11), ×6, 61 cm⁻¹, 6.5 km/s, 6.8 ps, 2.5%; branch 3 at q = (1/15, 1/15, 1/11), ×12, 88 cm⁻¹, 6.2 km/s, 4.2 ps, 2.2%; branch 3 at q = (0, 0, 1/11), ×2, 33 cm⁻¹, 5.9 km/s, 23 ps, 2.2%; branch 1 at q = (1/15, 0, 1/11), ×6, 36 cm⁻¹, 3.8 km/s, 18 ps, 2.2%; branch 1 at q = (1/15, 0, 0), ×6, 24 cm⁻¹, 3.5 km/s, 15 ps, 1.9%. The modes nearest Γ also stand for the longer waves that the mesh misses, so their shares, and those of the lowest frequencies, depend on the mesh.", "It would be 15% higher without four-phonon scattering, the same with one isotope of each element, and the same by relaxation times. Tunnelling between modes gives 15% of it, or 0.54 W/(m K), which is left out of the shares of the heat above. Our own correction for the longest sound waves, which phono3py's mesh samples poorly, gives 9% of the conductivity. In grains of 100 nm, whose walls scatter every phonon, it is 3.00 W/(m K), or 84% as much. That includes 0.53 W/(m K) of tunnelling, which was calculated again with the walls' scattering added to the modes' widths. Of the heat in those grains, tunnelling aside, half is carried below 94 cm⁻¹ and nine tenths below 194, and the lowest three branches carry 91%. With tunnelling, the conductivity within such a grain is 3.39 W/(m K) along a, 3.39 along b and 2.20 along c. Tunnelling isn't calculated again for the mean values without four-phonon scattering and with one isotope of each element, but is held at 0.54 W/(m K).", "By the fitted force constants, the lowest optical mode at Γ is 221 cm⁻¹, moving the atoms mostly perpendicular to c, with 45% of its kinetic energy on N, 33% on Li and 23% on Ce; and the lowest mode of the waves that double the cell, at A, is 74 cm⁻¹, moving the atoms mostly perpendicular to c, with 91% of its kinetic energy on Ce. A mode can be low because its atoms are heavy, so these shares needn't show which atom is held most loosely.", "At 600 K its phonons are strongly damped. Heat then also shifts their frequencies, which is left out, and can change the value by a third or more.", "A separate calculation of its harmonic spectrum, by frozen waves, found no imaginary mode at its own wavevectors."]}, "run_times": {"this_property": ["Drawing of randomly displaced supercells: 2 s on 4 vCPUs (Intel Xeon).", "r²SCAN single point, 114 runs: from 13 s (20 atoms, 30 k-points) to 2.0 min (30 atoms, 15 k-points) on 4 vCPUs, summing to 68 min.", "r²SCAN single point, 4 runs (30 atoms): from 16 s (36 k-points) to 38 s (63 k-points) on 16 vCPUs, summing to 2.0 min.", "r²SCAN DFPT permittivity and Born charges with their ground state (5 atoms, 288 k-points, 288-point k-mesh for the field's response in a reduced basis, 1,120-point k-mesh for the sum of the electric susceptibility): 43 s on 4 vCPUs (Intel Xeon 6975P-C).", "phono3py and FourPhonon, phonon Boltzmann transport with three-phonon scattering and randomly sampled four-phonon processes, after a fit of force constants to given forces (5 atoms, 2,475 three-phonon q-points): 3.5 min on 16 vCPUs (AMD EPYC).", "Together these used 6.1 vCPU-hours."]}}